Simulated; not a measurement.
{"formula": "Sc6RhSb2", "space_group": "P-62m", "property": "plasma frequency and Fermi velocity", "method": {"name": "r²SCAN", "program": "The DFT code and BoltzTraP2 26.3.1", "known_error": "In our tests on 28 metals, its plasma frequencies missed the measured ones by 13% in the median and were mostly too high, most of all in the magnets Fe and FeSn, at 1.7 and 2.6 times the measured."}, "notes": ["BoltzTraP2 interpolated the bands from 108 irreducible k-points. The sums over the Fermi surface are at 300 K, without spin–orbit coupling. The plasma frequency is Drude's, unscreened. All electrons are taken to have one mean free path λ, which isn't calculated. Correlations that make electrons heavier are left out.", "These are the figures of the magnetic order that is given, and can change much with that order."], "caution": "The crystal's structure or ground state is in some doubt; see the notes after the results.", "values": {"plasma_frequency_eV": 2.03, "rms_fermi_velocity_1e5_m_per_s": 2.58, "resistivity_times_mean_free_path_1e-16_ohm_m2": 32.5, "lowest_plasma_frequency_eV": 1.43, "highest_plasma_frequency_eV": 2.86, "resistivity_times_mean_free_path_along_best_axis_1e-16_ohm_m2": 16.8, "resistivity_times_mean_free_path_along_worst_axis_1e-16_ohm_m2": 60.7, "spin_polarisation_of_current_percent": 42}, "structure": {"cell": {"a": 7.707, "c": 3.911}, "sites": [["Sc", "3f", 0.3971, 0, 0], ["Sc", "3g", 0.7603, 0, 0.5], ["Rh", "1a", 0, 0, 0], ["Sb", "2d", "1/3", "2/3", 0.5]], "relaxed_in": "r²SCAN", "starting_structure": "a calculated one from the Alexandria database"}, "ground_state": {"method": "r²SCAN", "program": "dft", "energy_above_hull_meV_per_atom": 13, "magnetic_order": "ferromagnetic"}, "notes_on_the_results": {"notes": ["The plasma frequency is 1.43 eV in the ab plane and 2.86 along c, with a root mean square of 2.03.", "The resistivity times λ is 60.7 × 10⁻¹⁶ Ω m² in the ab plane and 16.8 along c, with a harmonic mean of 32.5.", "The mean plasma frequency is 1.70 eV for the majority spin and 1.09 eV for the minority spin, which add in squares. In these sums the two spins have 0.29 and 0.24 states per eV and atom, with root-mean-square velocities of 2.92 and 2.08 × 10⁵ m/s. With one relaxation time, the current's spin polarisation is 42%, in favour of the majority spin.", "The remaining notes are on the crystal's structure and ground state.", "DFT often gives a metal weak moments that the real one lacks, so this one's may not be real."]}, "run_times": {"this_property": ["r²SCAN single point with band energies, 3 runs (9 atoms, 637 k-points, spin-polarised): from 26 s (bands at 49 k-points) to 47 s (bands at 320 k-points) on 16 vCPUs (AMD EPYC), summing to 1.8 min.", "BoltzTraP2, band interpolation and Boltzmann transport, 2 runs (9 atoms, 14 bands): 3 s (49 irreducible k-points) and 4 s (108 irreducible k-points) on 4 vCPUs (AMD EPYC).", "Together these used 29 vCPU-minutes."]}}